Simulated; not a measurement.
{"formula": "BeZnSi2As4", "space_group": "I-4", "property": "point defect", "of": {"defect": "Li on Zn's site"}, "method": {"name": "r²SCAN supercell at one k-point, searched from several starting structures in PBEsol, corrected for its size, and set against HSE06's band edges", "program": "VASP 6.6.1, with our DFT code for the band edges and the permittivity, and pydefect 0.10.1 for the correction", "known_error": "Twenty-four acceptors' levels were 0.26 eV from measured ones on average, and mostly too deep; formation energies were 0.5 eV off for Schottky and Frenkel pairs, nearly all in halides, and a like calculation of neutral oxygen vacancies was 0.8 eV off."}, "notes": ["Charges from +1 to −1 were calculated, in a supercell of 48 atoms whose images lie 10.2 Å apart. There, at one mean-value k-point, away from Γ, VASP relaxed eight defect structures with PBEsol, and then, with r²SCAN, the best at each charge that the defect held. A relaxation stops, often at its first step in the second functional, once it is predicted to gain under 4 meV more in the first or 8 meV in the second, and that gain is counted. One that runs out of steps may have up to 50 meV left. The size correction (after Kumagai and Oba) uses a static permittivity of 11.5 to 11.7 by axis.", "Only the nearest neighbours are listed, so longer bonds may be left out.", "The remaining notes are on the crystal's structure and ground state.", "The gap in r²SCAN is typically 20 to 30% too narrow, by our tests."], "structure": {"cell": {"a": 5.464, "c": 10.814}, "sites": [["Be", "2a", 0, 0, 0], ["Zn", "2c", 0, 0.5, 0.25], ["Si", "2b", 0, 0, 0.5], ["Si", "2d", 0, 0.5, 0.75], ["As", "8g", 0.2374, 0.248, 0.8802]], "relaxed_in": "r²SCAN", "starting_structure": "a calculated one from the Open Quantum Materials Database"}, "values": {"host_band_gap_eV": 1.76, "stable_charges": [0, -1], "transition_levels": [{"charges": "0/-1", "above_valence_band_eV": 0.05, "below_conduction_band_eV": 1.71, "kind": "shallow acceptor"}], "formation_energy_with_fermi_level_at_valence_band_top_eV": {"0": 1.14, "-1": 1.19}, "formation_energy_with_fermi_level_in_mid_gap_eV": 0.31, "growth_for_these_energies": {"favours_the_defect": "most", "chemical_potentials_from_elements_at_0_K_eV": {"Li": -1.17, "Zn": -0.75}, "in_equilibrium_with": ["the phases into which the crystal would decompose, in its place", "solid ZnSiAs₂ from the Materials Project", "solid SiAs (structure by analogy)", "solid Li₃Si₃As₇ (structure by analogy)", "solid Li₂SiAs₂ from our own calculations"]}}, "ground_state": {"method": "r²SCAN", "program": "our DFT code", "energy_above_hull_meV_per_atom": 10, "magnetic_order": "none"}, "notes_on_the_results": {"notes": ["Aligned by the mean electrostatic potential, HSE06's valence-band top lies 0.23 eV below r²SCAN's, and its conduction-band bottom 0.12 eV above r²SCAN's, whose gap is 1.42 eV with the supercell's settings. Unless it is said below, a deep level stays put while those edges move, so its depth changes by that edge's shift.", "The level (0/−1) is shallow: no deeper state of its hole was found by a search that began in PBEsol, and a hydrogen-like model with a calculated band mass of 0.5 free-electron masses binds it by roughly 0.05 eV.", "At a charge of −1, it has 4 As at 2.41 Å, where Zn had 4 As at 2.42 Å.", "These energies put the crystal 10 meV per atom above its competing phases of other formulas, which is within the functional's error, so it is taken as level with them, which narrows the chemical potentials' range or fixes them.", "With the Fermi level less than 0.57 eV below the conduction-band bottom its energy is below zero, so it would form until it had pushed the Fermi level back."]}, "run_times": {"this_property": ["Our DFT code, r²SCAN single point (8 atoms, 75 k-points): 8 s on 4 vCPUs (AMD EPYC).", "Our DFT code, HSE06 single point with band energies (8 atoms, 5×5×5 k-mesh, bands at 4 k-points): 80 s on 16 vCPUs (AMD EPYC).", "Our DFT code, r²SCAN single point with band energies (8 atoms, 128 k-points, bands at 4 k-points): 11 s on 4 vCPUs (AMD EPYC).", "Our DFT code, r²SCAN DFPT Γ-point phonons, permittivity and Born charges with their ground state (8 atoms, 128 k-points, 432-point k-mesh for the density and further k-points of its own for the field's response): 55 s on 16 vCPUs (AMD EPYC).", "pydefect, finite-size charge corrections, 7 runs: 2 to 3 s each on 4 vCPUs (AMD EPYC), summing to 20 s.", "Its runs, timed or not, include those on the perfect crystal, and any on an element, but not those behind its hull of competing phases."]}}